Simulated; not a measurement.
{"fragment": "H", "formula": "H", "covered_by": "NH*, 8 in the cell, or 7.9 a nm²", "face": "Rh(111)", "about": "Part of a network of reactions for the thermal atomic layer deposition of Rh on itself. The slab was cut from the crystal at rev-vdW-DF2's lattice (a = 3.811 Å), and is 6.6 Å thick, with its lowest 50% of atoms held. In rev-vdW-DF2's tests of this slab with Cl, CO and an adatom, a finer k-mesh than the energies' moved an energy of adsorption by up to 0.01 eV (0.6%), a wider cell (where the site was the same) by 0.04 eV (2.1%), and more held layers by 0.06 eV (3.0%), where the percentages are of those energies' mean size. The clean slab has no moment in rev-vdW-DF2, but r²SCAN+rVV10 has a magnetic state that is 3 meV an atom lower, which isn't used.", "method": "Plane-wave PAW DFT in our DFT code. rev-vdW-DF2 made the structures and vibrations, from starts that learned potentials proposed, and r²SCAN+rVV10, optB88-vdW and RPBE are single points on those structures. optB88-vdW is close kin to rev-vdW-DF2, so their agreement shows little. RPBE has no dispersion, so it binds large fragments too weakly, to the slab and to each other. A star marks what is adsorbed. Energies are electronic, with no zero-point energy unless they say so. PET-MAD ran with D3 dispersion. The slab is Rh64, with its lowest 32 atoms held, in a cell of 1.01 nm² by 22.5 Å, with a dipole correction. Its k-mesh is 2×2 shifted for structures and 3×3 shifted for energies, which are extrapolated from a Gaussian smearing of 0.2 eV. Each energy had a search for lower electronic states. rev-vdW-DF2's also tested for a magnet, and the other methods have spin only where it found one. In a bond or a structure the slab's atoms are marked (s) and the layer's (l), and z is from the slab's highest atom under the layer alone. Atoms count as bonded within 1.22 times the sum of their covalent radii plus 0.1 Å, and hollows of different stacking aren't told apart. Wavenumbers are with the slab held still, so by the reduced mass the stretch of a bond to one of its atoms is too low, by up to about half where that atom is much the lighter. The layer is held still too, so the stretch of a heavy atom's bond to one of its light atoms can be several times too low. The layer's copies are spectators, and whatever the equation names is added to them. Every structure has that same count, which stay whole on the slab but are arranged anew, and its energy is taken against the layer alone, as its own search arranged it, which needn't be the lowest way. What is added can squeeze the spectators into the rest of a small cell, which can cost more than on a wide face at this coverage. Only a metal atom that is added, bare or in a complex, may bond to spectators, and not if one of its ligands is their like. Any other bond to one counts as another species, and so as another step. Whether such a layer would form, or last at a process's temperature, isn't tested here.", "the_layer_alone_in_rev-vdW-DF2": {"copies_by_their_bonds": {"N to 3 Rh": 8}}, "known_errors": ["Against 9 binding energies of H, O and small molecules on Ru, Rh and Ir, derived from measurements, the mean absolute error was 0.33 eV (29% of the mean size) in rev-vdW-DF2, 0.49 (43%) in r²SCAN+rVV10, 0.33 (29%) in optB88-vdW and 0.29 (25%) in RPBE. In rev-vdW-DF2, all of them were too strong. RPBE's error is mostly that of NH₃ and two alkanes, which it binds too weakly or not at all. In rev-vdW-DF2, 7 differences between them of over 0.2 eV (0.61 on average) were 25% off, and 100% had the right sign. So rev-vdW-DF2 missed our pass mark (0.2 eV and 25%, with differences under 50% off and 85% right in sign). Trends between faces are barely tested. No measured case had a halogen, a precursor or a large ligand, or was on Mo or a compound.", "That check is of clean faces. Among spectators only two values were checked, water's binding among O on Ru and CO's barrier to burning among O on Rh (with 0.44 of a layer, against the measured 0.5), and the mean absolute error was 0.18 eV (20% of the mean size) in rev-vdW-DF2, 0.33 (37%) in r²SCAN+rVV10, 0.18 (21%) in optB88-vdW and 0.27 (30%) in RPBE. These are too few for a pass.", "A lower arrangement may exist. A fragment that is no step's reactant has seldom had such a start.", "Of 161 random states and tops on covered faces, a search twice as long from another seed found one lower by over 0.1 eV for 29 (18%), by 1.12 eV at most, and only a higher one for 25. It found one for 1 of the 2 that had none.", "In 14 random cases with no spin in the narrower cells, VASP's r²SCAN+rVV10 gave the saddles' heights over their two ends within 0.008 eV of this program's on average (1.0% of their mean size), and 0.04 eV at worst."], "search": "The learned potential PET-MAD relaxed 56 starts, and then 32 changes to the lowest. Another learned potential relaxed the lowest again. DFT relaxed 5 of the proposed structures.", "reaction": "0.5 H2(g) → H*", "its_energy_eV": {"covered": {"rev-vdW-DF2": -0.07, "r²SCAN+rVV10": -0.22, "optB88-vdW": 0.01, "RPBE": 0.18, "range": "0.40 eV, 333% of their mean size (0.23 eV without RPBE)", "signs": "differ, but only by RPBE's"}, "clean": {"rev-vdW-DF2": -0.52, "r²SCAN+rVV10": -0.64, "optB88-vdW": -0.46, "RPBE": -0.37}}, "rise_from_the_clean_face_eV": {"rev-vdW-DF2": 0.45, "r²SCAN+rVV10": 0.42, "optB88-vdW": 0.47, "RPBE": 0.56, "range": "0.14 eV, 29% of their mean size (0.05 eV without RPBE)", "signs": "agree"}, "in_rev-vdW-DF2": {"bonded": "H to 3 Rh", "bonded_on_the_clean_face": "H to 3 Rh", "bonds_to_the_slab_Å": {"H1–Rh(s)": [1.82, 1.84, 1.85]}, "bader_charge_e": -0.14, "work_function_eV": {"the_layer_alone": 2.96, "with_it": 2.98}, "wavenumbers_cm-1": "758 848 1158", "to_the_nearest_spectators_Å": ["H1–N(l) 2.69", "H1–N(l) 2.69", "H1–N(l) 2.75"], "structure_Å": "H1 0.00 0.00 0.81; Rh(s) -0.02 -1.59 -0.11; Rh(s) -1.39 0.74 -0.16; Rh(s) 1.29 0.84 -0.15; N(l) 1.32 2.32 1.16; N(l) -2.67 0.01 1.13; N(l) 1.28 -2.41 1.15"}, "run_times": ["a search for a fragment's layers with the learned potential PET-MAD (104 atoms): 1,187 s on 16 vCPUs (AMD EPYC).", "anneals by molecular dynamics, and relaxations with a learned potential, and not DFT (80 atoms): 91 s on one shared H100.", "relaxations with a learned potential, and not DFT, 2 runs (80 to 81 atoms): 1 s each on one shared H100.", "rev-vdW-DF2 relaxation of a slab in our DFT code, 10 runs (80 to 81 atoms): 35 to 90 s each on 16 vCPUs (AMD EPYC).", "rev-vdW-DF2 single point on a slab in our DFT code, with a search for lower electronic states, 3 runs (80 to 81 atoms): 20 to 226 s each on 16 vCPUs (AMD EPYC).", "a search for a fragment's poses with the learned potential PET-MAD (65 atoms): 43 s on 16 vCPUs (AMD EPYC).", "a search for a fragment's poses among spectators with the learned potential PET-MAD (81 atoms): 98 s on 16 vCPUs (AMD EPYC).", "r²SCAN+rVV10 single point on a slab in our DFT code, with a search for lower electronic states, 2 runs (80 to 81 atoms): 98 to 116 s each on 16 vCPUs (AMD EPYC).", "optB88-vdW single point on a slab in our DFT code, with a search for lower electronic states, 2 runs (80 to 81 atoms): 33 to 51 s each on 16 vCPUs (AMD EPYC).", "RPBE single point on a slab in our DFT code, with a search for lower electronic states, 2 runs (80 to 81 atoms): 30 to 39 s each on 16 vCPUs (AMD EPYC).", "rev-vdW-DF2 force constants of an adsorbate by finite differences in our DFT code (81 atoms): 55 s on 16 vCPUs (AMD EPYC)."]}